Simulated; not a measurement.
{"formula": "Y4Ga2O9", "space_group": "Pbcn", "property": "effective masses", "method": {"name": "r²SCAN without spin–orbit coupling or phonons, as the bare bands' conductivity masses, averaged over each edge's carriers at 300 K", "program": "The DFT code and BoltzTraP2 26.3.1", "known_error": "We have no test on bands as narrow as its holes', whose masses depend strongly on the functional, and whose real carriers often hop as small polarons, while in our tests the electrons' masses of 12 semiconductors were 8% off HSE06's."}, "notes": ["A carrier's mass is the harmonic mean over directions.", "The distance to the next band is the least at one k-point, among the states within 0.1 eV of the edge.", "The remaining notes are on the crystal's structure and ground state.", "The gap in r²SCAN is typically 20 to 30% too narrow, by our tests."], "caution": "The crystal's structure or ground state is in some doubt; see the notes after the results.", "values": {"electron_mass_mₑ": 0.45, "electron_masses_by_direction_mₑ": {"along b": 0.4, "along c": 0.48, "along a": 0.49}, "electron_density_of_states_mass_mₑ": 0.45, "effective_density_of_conduction_states_at_300_K_per_cm3": 7.5e+18, "conduction_bottom_at": "Γ", "distance_to_the_next_conduction_band_eV": 0.72, "hole_mass_mₑ": 4.3, "hole_masses_by_direction_mₑ": {"along c": 1.9, "along b": 7.9, "along a": 17}, "hole_density_of_states_mass_mₑ": 8.3, "effective_density_of_valence_states_at_300_K_per_cm3": 6e+20, "valence_top_at": "Γ", "distance_to_the_next_valence_band_eV": 0.0}, "structure": {"cell": {"a": 12.75, "b": 5.965, "c": 10.764}, "sites": [["Y", "8d", 0.0226, 0.2451, 0.0772], ["Y", "8d", 0.1231, 0.2466, 0.7126], ["Ga", "8d", 0.2418, 0.4498, 0.4652], ["O", "4c", 0, 0.4551, 0.25], ["O", "8d", 0.0316, 0.0987, 0.8744], ["O", "8d", 0.107, 0.4294, 0.5264], ["O", "8d", 0.1818, 0.0642, 0.1092], ["O", "8d", 0.2451, 0.3008, 0.8655]], "relaxed_in": "r²SCAN", "starting_structure": "a calculated one from the Alexandria database"}, "ground_state": {"method": "r²SCAN", "program": "dft", "energy_above_hull_meV_per_atom": 59, "magnetic_order": "none"}, "notes_on_the_results": {"notes": ["The remaining notes are on the crystal's structure and ground state.", "Another structure of this formula, one from the Materials Project in space group P2_1/c, lies 29 meV per atom below the crystal."]}, "run_times": {"this_property": ["r²SCAN single point with band energies, 6 runs (60 atoms, 16 k-points): from 14 s (bands at 9 k-points) to 3.1 min (bands at 320 k-points) on 16 vCPUs, summing to 9.7 min.", "BoltzTraP2, band interpolation and Boltzmann transport (60 atoms, 16 bands, 301 irreducible k-points): 11 s on 4 vCPUs (AMD EPYC).", "Together these used 2.6 vCPU-hours."]}}